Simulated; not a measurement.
{"material": "HfSSe on WTeS", "family": "stacked monolayers of transition-metal dichalcogenides", "design": {"first": "WTeS", "second": "HfSSe"}, "what": "The band offsets of one monolayer on another. The barrier for an electron is the second sheet's conduction edge less the first's, and for a hole the first's valence edge less the second's. Where a sheet's two faces are of different elements, the one named last faces the other sheet. A polar sheet's free structure may be given either way up. No sheet's stability was tested. Structures are Cartesian, in Å.", "method": "Each free sheet is relaxed in r²SCAN+rVV10 within its structure type, after a rough relaxation in PBEsol. Its band edges against the vacuum are HSE06's, with r²SCAN's shift by spin–orbit coupling. A slightly strained common cell, relaxed in r²SCAN+rVV10, adds the dipole that joining makes. It stands for a twisted or incommensurate stack, on which the spacing and binding depend. The sheets' mixing of states and screening of each other are left out, as are excitons, and an alloy is one ordered cell. All is in VASP, without spin polarisation.", "check_against_measurements": {"summary": "Five measured barriers for electrons, all between dichalcogenides of Mo, W or Pt, were missed by 0.07 eV on average, and the difference between two that share a sheet by 0.13 eV, against 0.29 for predicting no change. Three are differences of excitons' energies that neglect their binding, so are probably too small (Baranowski 2017, Catanzaro 2023, Zhao 2024), one is converted from a valence offset (Li 2021, with Goryca 2019's gaps), and the only one from tunnelling spectra was missed by 0.26 eV (Zhang 2025). No polar sheet, no sheet of Zr, Hf or Pd, and no gap or binding energy was checked.", "properties": {"barrier for electrons": {"bar": "missed, with only five measured junctions and four independent changes, where it asks for six of each (their error in a change was 0.13 eV, against 0.29 for predicting none)", "least_change_taken_as_resolved": "0.3 eV"}}, "failed": {"barrier for holes": "an error in a change of 1.12 eV, against a bar of 0.35 and 1.07 for predicting no change, mostly through three doubtful measurements among nine"}}, "caution": "Some of these results are doubtful; see the notes after them.", "first": {"name": "WTeS", "formula": "WTeS", "structure_type": "trigonal prisms, like MoS₂", "edges_against_the_facing_vacuum_eV": {"r2SCAN": {"valence": -5.868, "conduction": -4.512}, "HSE06": {"valence": -6.12, "conduction": -4.383}, "HSE06_with_spin_orbit_shift": {"valence": -6.078, "conduction": -4.428}}, "edges_in_this_cell's_zone": ["0.06 Å⁻¹ from Γ", "K"], "gap_eV": 1.649, "least_direct_gap_eV": 1.746, "vacuum_rise_from_far_to_facing_side_eV": 1.481, "before_relaxing": {"symbols": ["S", "W", "Te"], "cell": [[3.1702, 0.0, 0.0], [-1.5851, 2.745474, 0.0], [0.0, 0.0, 17.635568]], "positions": [[0.0, 1.830316, 7.0], [0.0, 0.0, 8.583144], [0.0, 1.830316, 10.635568]]}, "relaxed": {"symbols": ["S", "W", "Te"], "cell": [[3.349885, 0.0, 0.0], [-1.674943, 2.901086, 0.0], [0.0, 0.0, 17.371237]], "positions": [[-0.0, 1.934057, 7.0], [-0.0, 0.0, 8.476005], [-0.0, 1.934057, 10.371237]]}}, "second": {"name": "HfSSe", "formula": "HfSeS", "structure_type": "octahedra, like CdI₂", "edges_against_the_facing_vacuum_eV": {"r2SCAN": {"valence": -6.143, "conduction": -4.984}, "HSE06": {"valence": -6.394, "conduction": -4.838}, "HSE06_with_spin_orbit_shift": {"valence": -6.246, "conduction": -4.835}}, "edges_in_this_cell's_zone": ["Γ", "M"], "gap_eV": 1.411, "least_direct_gap_eV": 2.289, "vacuum_rise_from_far_to_facing_side_eV": 0.069, "before_relaxing": {"symbols": ["S", "Hf", "Se"], "cell": [[3.6465, 0.0, 0.0], [-1.82325, 3.157962, 0.0], [0.0, 0.0, 17.129279]], "positions": [[-0.0, 2.105308, 7.0], [0.0, 0.0, 8.438812], [1.82325, 1.052654, 10.129279]]}, "relaxed": {"symbols": ["S", "Hf", "Se"], "cell": [[3.689182, 0.0, 0.0], [-1.844591, 3.194925, 0.0], [0.0, 0.0, 16.992775]], "positions": [[-0.0, 2.12995, 7.0], [-0.0, 0.0, 8.385896], [1.844591, 1.064975, 9.992775]]}}, "alignment": "type II, with electrons in HfSSe and holes in WTeS, 1.25 eV apart", "barriers_from_first_into_second_eV": {"electron": -0.402, "hole": 0.164}, "stack": {"principal_strains": [[-0.0143, -0.0143], [0.0149, 0.0149]], "spacing_A": 3.416, "rigid_binding_meV_per_A2": 15.69, "rise_of_second_sheet_by_the_dipole_eV": 0.005, "before_relaxing": {"symbols": ["S", "W", "Te", "S", "W", "Te", "S", "W", "Te", "S", "W", "Te", "S", "W", "Te", "S", "W", "Te", "S", "W", "Te", "S", "W", "Te", "S", "W", "Te", "S", "Hf", "Se", "S", "Hf", "Se", "S", "Hf", "Se", "S", "Hf", "Se", "S", "Hf", "Se", "S", "Hf", "Se", "S", "Hf", "Se"], "cell": [[9.90621, 0.0, 0.0], [-4.953106, 8.57903, 0.0], [0.0, 0.0, 23.703012]], "positions": [[0.0, 1.906451, 10.371237], [0.0, 0.0, 8.895232], [0.0, 1.906451, 7.0], [-1.651035, 4.766128, 10.371237], [-1.651035, 2.859677, 8.895232], [-1.651035, 4.766128, 7.0], [-3.302071, 7.625804, 10.371237], [-3.302071, 5.719354, 8.895232], [-3.302071, 7.625804, 7.0], [3.30207, 1.906451, 10.371237], [3.30207, 0.0, 8.895232], [3.30207, 1.906451, 7.0], [1.651035, 4.766128, 10.371237], [1.651035, 2.859677, 8.895232], [1.651035, 4.766128, 7.0], [-1e-06, 7.625804, 10.371237], [-1e-06, 5.719354, 8.895232], [-1e-06, 7.625804, 7.0], [6.60414, 1.906451, 10.371237], [6.60414, 0.0, 8.895232], [6.60414, 1.906451, 7.0], [4.953105, 4.766128, 10.371237], [4.953105, 2.859677, 8.895232], [4.953105, 4.766128, 7.0], [3.30207, 7.625804, 10.371237], [3.302069, 5.719354, 8.895232], [3.30207, 7.625804, 7.0], [5.263105, 3.029677, 16.703012], [5.970691, 5.072303, 15.317116], [3.847932, 4.663778, 13.710237], [1.017586, 7.93198, 16.703012], [6.678278, 1.395576, 15.317116], [4.555519, 0.987051, 13.710237], [1.725172, 4.255253, 16.703012], [2.432759, 6.297879, 15.317116], [0.309999, 5.889354, 13.710237], [2.432759, 0.578525, 16.703012], [3.140346, 2.621152, 15.317116], [1.017586, 2.212626, 13.710237], [-1.81276, 5.480828, 16.703012], [-1.105174, 7.523455, 15.317116], [-3.227933, 7.114929, 13.710237], [8.801037, 1.804101, 16.703012], [-0.397587, 3.846727, 15.317116], [7.385864, 3.438202, 13.710237], [4.555518, 6.706404, 16.703012], [0.31, 0.17, 15.317116], [3.140345, 8.340505, 13.710237]]}, "relaxed": {"symbols": ["S", "W", "Te", "S", "W", "Te", "S", "W", "Te", "S", "W", "Te", "S", "W", "Te", "S", "W", "Te", "S", "W", "Te", "S", "W", "Te", "S", "W", "Te", "S", "Hf", "Se", "S", "Hf", "Se", "S", "Hf", "Se", "S", "Hf", "Se", "S", "Hf", "Se", "S", "Hf", "Se", "S", "Hf", "Se"], "cell": [[9.90621, 0.0, 0.0], [-4.953106, 8.57903, 0.0], [0.0, 0.0, 23.777349]], "positions": [[-0.004792, 1.905583, 10.409544], [-0.001322, 0.000425, 8.915527], [-0.000494, 1.906828, 7.000543], [-1.649554, 4.769014, 10.415109], [-1.652684, 2.860674, 8.919241], [-1.650731, 4.766209, 7.00118], [-3.302468, 7.629896, 10.402578], [-3.300631, 5.719894, 8.917527], [-3.30174, 7.626113, 7.0], [3.299655, 1.908062, 10.414509], [3.303388, 0.001605, 8.918297], [3.302125, 1.906651, 7.001433], [1.651706, 4.76434, 10.416055], [1.64985, 2.859476, 8.91915], [1.650912, 4.765795, 7.00116], [0.00048, 7.625895, 10.415415], [0.001018, 5.7196, 8.919777], [0.000225, 7.625928, 7.001274], [6.603928, 1.904823, 10.415614], [6.603862, -0.000402, 8.918945], [6.603966, 1.906458, 7.00171], [4.957519, 4.766863, 10.409622], [4.953256, 2.859148, 8.919908], [4.953442, 4.765664, 7.000666], [3.303194, 7.620763, 10.40513], [3.302625, 5.716609, 8.91762], [3.301747, 7.625492, 7.000369], [5.263021, 3.029109, 16.777349], [5.970771, 5.071861, 15.410952], [3.844156, 4.663525, 13.827156], [1.01667, 7.931208, 16.775278], [6.677936, 1.395905, 15.412244], [4.557152, 0.985809, 13.823557], [1.724741, 4.256445, 16.777324], [2.432602, 6.297289, 15.410257], [0.30876, 5.888909, 13.822426], [2.43301, 0.579703, 16.775735], [3.140366, 2.621253, 15.411764], [1.021584, 2.213959, 13.827989], [-1.81189, 5.479289, 16.775706], [-1.104655, 7.523419, 15.41097], [-3.227238, 7.111081, 13.834194], [8.801127, 1.805367, 16.775794], [-0.397634, 3.847163, 15.410339], [7.385864, 3.437782, 13.824125], [4.554783, 6.706028, 16.776381], [0.309866, 0.170325, 15.410013], [3.139506, 8.34486, 13.832068]]}}, "notes_on_the_results": {"warnings": ["One barrier is too near zero for this method to settle the type of alignment."]}, "run_times": ["r²SCAN+rVV10 relaxation of a free sheet in VASP, on 10×10 k-points (3 atoms): 247 s on 16 vCPUs (Intel Xeon).", "r²SCAN and HSE06 bands of a free sheet in VASP, on 18×18 k-points (3 atoms): 421 s on 16 vCPUs (AMD EPYC).", "r²SCAN bands of a free sheet with spin–orbit coupling in VASP, on 36×36 k-points (3 atoms): 406 s on 16 vCPUs (Intel Xeon).", "r²SCAN+rVV10 relaxation of a free sheet in VASP, on 9×9 k-points (3 atoms): 1,118 s on 16 vCPUs (AMD EPYC).", "r²SCAN and HSE06 bands of a free sheet in VASP, on 12×12 k-points (3 atoms): 145 s on 16 vCPUs (Intel Xeon).", "r²SCAN bands of a free sheet with spin–orbit coupling in VASP, on 24×24 k-points (3 atoms): 318 s on 16 vCPUs (Intel Xeon).", "r²SCAN+rVV10 search for the stack's spacing in VASP, on 3×3 k-points (48 atoms): 3,089 s on 16 vCPUs (AMD EPYC).", "r²SCAN+rVV10 relaxation of the stack in VASP, on 3×3 k-points (48 atoms): 2,877 s on 16 vCPUs (AMD EPYC).", "r²SCAN+rVV10 energy and dipole of the stack in VASP, on 3×3 k-points (48 atoms): 858 s on 16 vCPUs (AMD EPYC).", "r²SCAN+rVV10 energy and dipole of the stack's lower sheet in VASP, on 3×3 k-points (27 atoms): 717 s on 16 vCPUs (AMD EPYC).", "r²SCAN+rVV10 energy and dipole of the stack's upper sheet in VASP, on 3×3 k-points (21 atoms): 731 s on 16 vCPUs (AMD EPYC)."]}